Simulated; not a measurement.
{"formula": "Ni3MoO4(TeO3)2", "space_group": "P2_12_12_1", "property": "refractive index and optical absorption", "method": {"name": "r²SCAN+U by independent particles, moved to HSE06's gap, without excitons, local fields, phonons or spin–orbit coupling", "program": "dft", "known_error": "We have no test on magnets, and in our tests on 54 other crystals with direct gaps over 1.2 eV, it missed the refractive index measured below the gap by 3% on average."}, "notes": ["In a magnet one shift for all transitions is crude, and those within an ion's own shell, which colour many such crystals, are missing. If p, d or f levels of Te form a band edge, spin–orbit coupling mixes them, which can brighten a weak or forbidden transition, though not one that parity forbids.", "The onsets share the error of HSE06's gap. In our tests on 44 magnetic insulators of 3d metals, HSE06 missed the measured gap, mostly an edge of absorption, by 0.7 eV on average, and was usually too wide.", "Coordinates of k are in the reciprocal axes of the conventional cell.", "The remaining notes are on the crystal's structure and ground state.", "In our tests on oxides of divalent Mn or Ni, the gap in r²SCAN with a U was mostly too narrow, by up to 1.8 eV.", "r²SCAN+U can choose the wrong magnetic order, or give one to a crystal that really has none."], "structure": {"cell": {"a": 4.963, "b": 10.204, "c": 17.629}, "sites": [["Ni", "4a", 0.2003, 0.2182, 0.0669], ["Ni", "4a", 0.2475, 0.0382, 0.2299], ["Ni", "4a", 0.2479, 0.3903, 0.2158], ["Mo", "4a", 0.2041, 0.5139, 0.8975], ["Te", "4a", 0.1918, 0.7216, 0.1839], ["Te", "4a", 0.1935, 0.0323, 0.9183], ["O", "4a", 0.0422, 0.2129, 0.2307], ["O", "4a", 0.0682, 0.6503, 0.6175], ["O", "4a", 0.0717, 0.1442, 0.7154], ["O", "4a", 0.0732, 0.5774, 0.4556], ["O", "4a", 0.0789, 0.4203, 0.7079], ["O", "4a", 0.0772, 0.4421, 0.3183], ["O", "4a", 0.0803, 0.9793, 0.3319], ["O", "4a", 0.0841, 0.9154, 0.6279], ["O", "4a", 0.0991, 0.8415, 0.4712], ["O", "4a", 0.1096, 0.6489, 0.9487]], "relaxed_in": "r²SCAN+U (U = 2.4 eV on Ni and 2.7 eV on Mo)", "starting_structure": "a measured one from the Crystallography Open Database"}, "values": {"refractive_index_at_long_wavelengths": 2.04, "electronic_permittivity": 4.16, "refractive_index_at_589_nm": 2.1, "refractive_index_at_589_nm_by_polarisation": {"along a": 2.14, "along b": 2.1, "along c": 2.06}, "birefringence_at_long_wavelengths": 0.074, "birefringence_at_589_nm": 0.083, "abbe_number": 23, "onset_of_direct_absorption_at_1_per_μm_eV": 4.03, "onset_above_band_gap_eV": 0.04, "onset_of_direct_absorption_at_10_per_μm_eV": 4.33, "direct_absorption_at_589_nm_per_μm": 0, "efficiency_of_an_ideal_solar_cell_0.5_μm_thick_by_direct_absorption_percent": 0.0}, "ground_state": {"method": "r²SCAN+U", "program": "dft", "energy_above_hull_meV_per_atom": 0, "magnetic_order": "antiferromagnetic"}, "notes_on_the_results": {"notes": ["Every transition is moved up by 0.86 eV, which makes the least direct gap 4.01 eV, as in HSE06. The band gap in HSE06 is 3.99 eV, and without phonons nothing is absorbed between the two.", "The transition across r²SCAN+U's least direct gap, at a point near k = (0.43, 0, 0), is weak: its Kane energy 2|p|²/m is 0.05 eV, as a mean over polarisations (0.01 along a, 0.07 along b and 0.07 along c). That is summed over the 2 transitions within about 0.03 eV of the lowest. The first transition at that point whose mean Kane energy is 1 eV or more lies 1.55 eV higher.", "The polarisations' onsets lie close together: their spread, from where one reaches 1 per μm to where all do, is 0.02 eV.", "Up to 11 eV, the mean ε₂, smoothed by 0.1 eV, has peaks of 1.8 at 4.5 eV and 5.2 at 7.4 eV."]}, "run_times": {"this_property": ["HSE06 single point with band energies (64 atoms, 6 k-points, bands at 3 k-points, spin-polarised): 1.9 min on 32 vCPUs (AMD EPYC).", "r²SCAN+U single point with independent-particle optics (64 atoms, 48 k-points, 24-point k-mesh for the optics, 590 bands, k·p interpolation between the k-points, spin-polarised): 9.3 min on 16 vCPUs (AMD EPYC).", "r²SCAN+U single point with independent-particle optics (64 atoms, 48 k-points, 1 k-point for the optics, 179 empty bands, spin-polarised): 23 min on 16 vCPUs (AMD EPYC).", "Together these used 9.7 vCPU-hours."]}}